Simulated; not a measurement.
{"formula": "YCoSn", "space_group": "Pnma", "property": "Mössbauer parameters", "of": {"nucleus": "119Sn"}, "method": {"name": "r²SCAN", "program": "dft", "known_error": "In our tests its isomer shifts missed 27 measured ones by 0.12 mm/s on average, and its splittings were typically a quarter off, and too large for tin(II)."}, "notes": ["The parameters are for atoms at rest. Velocities are for the γ ray of 23.87 keV. The splitting has the sign of eQVzz, for the excited level's tabulated quadrupole moment Q of −132 mb (Stone, IAEA, INDC(NDS)-0833, 2021).", "The hyperfine field rests on the calculated magnetic order, leaves out its orbital and dipolar parts, and isn't given as a value. At Sb in Pd₂MnSb it was 15% too large (Phys. Rev. C 13, OSTI 7362589).", "The isomer shift is against CaSnO₃ or SnO₂, from the density at the nucleus by a straight line that is fitted to the measured shifts of 27 sites. How well it ranks similar crystals hasn't been tested.", "Spin–orbit coupling is left out, which can move the gradients at and beside Sn. In our tests it moved some heavy elements' by next to nothing, and Bi's in Bi₂Se₃ by over half.", "The gradients are those of the magnetic state, whose order, uneven filling of the orbitals or slight distortion can give a site a gradient or an asymmetry that the structure's symmetry forbids.", "The remaining notes are on the crystal's structure and ground state.", "r²SCAN puts the magnetic metals Cr, Fe and Co too low in energy beside many of their compounds, so one that has been made can seem unstable, most of all where that element is among its competing phases.", "A non-collinear magnetic order, of which none was calculated, may be lower.", "r²SCAN can give a metal moments that are too large, or that the real one lacks, and can choose the wrong order."], "values": {"sites": {"Sn": {"isomer_shift_mm_per_s": 1.62, "quadrupole_splitting_mm_per_s": -0.44, "Vzz_1e21_V_per_m2": 4.89, "asymmetry": 0.78, "Vzz_axis": "at 83° to its shortest bond (to Co)", "contact_hyperfine_field_T": null}}}, "structure": {"cell": {"a": 7.365, "b": 4.586, "c": 7.486}, "sites": [["Y", "4c", 0.0227, 0.25, 0.2116], ["Co", "4c", 0.3421, 0.25, 0.9329], ["Sn", "4c", 0.2082, 0.25, 0.602]], "relaxed_in": "r²SCAN", "starting_structure": "a calculated one from the Materials Project"}, "ground_state": {"method": "r²SCAN", "program": "dft", "energy_above_hull_meV_per_atom": 66, "magnetic_order": "antiferromagnetic"}, "notes_on_the_results": {"notes": ["At Sn the calculation gives a contact hyperfine field of size 5.9 T.", "By Löwdin's projections, Sn's valence shell holds 1.36 s and 3.35 p electrons, of which the p orbital along the axis of Vzz holds 1.11 electrons, and the two across it 1.12 each on average. These counts move charge from anions to cations, so they compare only between sites with like neighbours, and to about 0.03 electron. In our tests an imbalance of under 0.2 electron followed the gradient poorly. In a few test crystals an s electron was worth about +3.6 mm/s of shift, and a p electron −0.4."]}, "run_times": {"this_property": ["r²SCAN single point with electric field gradients, 2 runs (12 atoms, spin-polarised): 59 s (350 k-points) and 1.9 min (720 k-points) on 16 vCPUs (AMD EPYC).", "r²SCAN single point (12 atoms, 350 k-points, spin-polarised): 70 s on 16 vCPUs (AMD EPYC).", "Together these used 65 vCPU-minutes."]}}